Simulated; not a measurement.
{"title": "The resistivity that dilute B adds to Mo3Si", "method": "Plane-wave PAW DFT in our DFT code, at 570 eV with a Fermi–Dirac smearing of 0.1 eV. In a small cell of 64 sites, r²SCAN relaxed each defect from one or more shaken starts with no symmetry, and the lowest end was searched for lower electronic and magnetic states in each functional but LAK, which is run without spin, and only where r²SCAN finds no moment. A moment that gains under 0.01 eV is dropped. That form, and up to two within 0.2 eV of it, were then relaxed with their symmetry held in a large cell of 216 sites at the crystal's own lattice, which chose between them. The resistivity is that of a lone defect in the infinite metal, to all orders in the large cell's self-consistent potential (on 3×3×3 k-points), and is averaged over its equivalent sites and orientations. One at.% is one defect for each 100 of the crystal's atoms. At the Mo site, a separate search in that small cell began with the guest in holes beside the empty site, or in the place of an unlike neighbour that had moved onto it. A few of its lowest new ends were further starts, and were ranked in the large cell too. One is taken if it's lower by about 0.02 eV or more. PBEsol, RPBE and LAK take the same structure, scaled to their own volume of the crystal. It's the cold, dilute limit, with no phonons, clusters or Kondo effect, and with no spin–orbit coupling unless that is named.", "our tests": "In our r²SCAN tests on about ten symmetric defects in six good metals, a denser mesh or a smearing of 0.04 eV changed the resistivity by at most 2%, and a cell of half the size by at most 4% (or 5% for one very weak scatterer). On 28 impurities' places, about twice as many fresh starts of the same kinds found nothing lower by more than about 0.01 eV, but other kinds of start often did. The functionals' spread is no bound on the error. Every guest between the sites also had a separate search, which began with it in a host atom's place. That found a lower form for about one in twelve, all in compounds, and their records give that form or tell of it. About half of all the guests between the sites also had a wider search in VASP, which led to a form lower than ours for about 4% of them, so some of the rest probably have one too. Where H, B, C, N, O, F, P, S, Cl or Ar stands for a host atom, it was also searched from farther off that site. That found a lower form or pair at about one site in five, as their records say. Other guests had that search only in a few roomy hosts. About 600 of the searched sites also had a wider search in VASP, which led to a still lower form or pair at about 4% of them, so some of the rest probably have one too.", "lab check": "This method passed its lab check on elemental metals. The main method differed from the measured residual resistivities of 67 solutes and vacancies, in 12 elemental metals, by 30% on average, where our limit for passing is 35%. The 6 vacancies were off by a factor of 1.6 on average (5 too high), and the 12 solutes in cobalt by a factor of 1.6 on average (11 too low). The worst was a magnetic solute, too low by a factor of 4.9 in r²SCAN, but within a quarter in three other functionals. The main method differed from 6 less certain values, among them Ru's only two, by a factor of 2.3 on average. We found no measurement for Rh, Ir or a compound.", "host": {"formula": "Mo3Si", "structure": "A15", "space group": "Pm-3n (223)", "a, b and c in r²SCAN, Å": [4.884, 4.884, 4.884]}, "defects": [{"defect": "B between the sites", "the added resistivity in the dilute limit, in µΩ·cm per at.%, as a mean over directions": {"r²SCAN": 14.3, "PBEsol": 14.1, "RPBE": 14.3, "LAK": 14.6}, "the methods' range, as % of their mean": 3, "that resistivity from the small cell, in r²SCAN": {"relaxed": 15.0}, "the relaxed defect, in r²SCAN": {"nearest atoms' distances from it, Å (and those of their sites in the perfect crystal)": ["1 Si at 1.82 (1.23)", "1 Mo at 1.94 (1.52)"], "largest move of a host atom, Å": 0.59, "swelling of the crystal at a fixed number of sites, Å³, from the stress": 11.6, "Bader charge, e": -1.52, "host atoms' median Bader charges, e": {"Si": -0.61, "Mo": 0.21}}, "search": {"starts": 9, "of which ended in this form": 2, "next lowest ends, in r²SCAN": [{"eV higher, in the large cell": 0.07, "nearest atoms": {"Mo": 5, "Si": 2}, "shortest distance, Å": 1.94}]}}, {"defect": "B on the Si site", "the added resistivity in the dilute limit, in µΩ·cm per at.%, as a mean over directions": {"r²SCAN": 1.35, "PBEsol": 1.23, "RPBE": 1.3, "LAK": 1.53}, "the methods' range, as % of their mean": 22, "that resistivity from the small cell, in r²SCAN": {"relaxed": 1.26, "with the host's atoms left on their sites": 0.747}, "the relaxed defect, in r²SCAN": {"nearest atoms' distances from it, Å (and those of their sites in the perfect crystal)": ["12 Mo at 2.69 (2.73)"], "largest move of a host atom, Å": 0.04, "swelling of the crystal at a fixed number of sites, Å³, from the stress": -5.2, "Bader charge, e": -0.84, "host atoms' median Bader charges, e": {"Si": -0.62, "Mo": 0.21}}, "search": {"starts": 6, "of which ended in this form": 6}}, {"defect": "B bound to a vacancy on the Mo site", "the added resistivity in the dilute limit, in µΩ·cm per at.%, as a mean over directions": {"r²SCAN": 15.4, "PBEsol": 15.4, "RPBE": 15.3, "LAK": 15.7}, "the methods' range, as % of their mean": 3, "that resistivity from the small cell, in r²SCAN": {"relaxed": 15.2, "with the host's atoms left on their sites": 17.1}, "the relaxed defect, in r²SCAN": {"nearest atoms' distances from it, Å (and those of their sites in the perfect crystal)": ["2 Si at 2.27 (2.28)", "2 Mo at 2.30 (2.28)", "2 Mo at 2.34 (2.59)"], "largest move of a host atom, Å": 0.27, "distance from the site's middle, Å": 0.87, "swelling of the crystal at a fixed number of sites, Å³, from the stress": -4.8, "Bader charge, e": -0.81, "host atoms' median Bader charges, e": {"Si": -0.62, "Mo": 0.2}}, "search": {"starts": 7, "of which ended in this form": 4, "next lowest ends, in r²SCAN": [{"eV higher, in the large cell": 0.02, "nearest atoms": {"Si": 1, "Mo": 4}, "shortest distance, Å": 2.09}, {"eV higher, in the small cell": 1.13, "nearest atoms": {"Si": 2, "Mo": 4}, "shortest distance, Å": 2.09}]}, "doubts": ["Some of these results are doubtful; see the notes after them."], "notes_on_the_results": {"doubts": ["Another form lies within 0.04 eV, and may be the real one."]}}], "where it sits": {"about": "Each place's energy over the lowest one's, in eV, with any host atom that it replaces returned to the crystal. Vibrations are left out, and this doesn't say how much dissolves. The energies depend on the host's chemical potentials, and are given at the two outer bounds, where one of its own point defects costs nothing. A compound that forms a second phase first can stop an eV or more short of either. A functional is left out if those defects lack it, or if in it they would form by themselves. A place that is lowest at both bounds is lowest at any composition, and otherwise these don't settle it.", "at the bound that is rich in Mo": {"between the sites": {"r²SCAN": 3.69, "PBEsol": 3.7, "RPBE": 3.24}, "on the Si site": {"r²SCAN": 0.0, "PBEsol": 0.0, "RPBE": 0.0}, "bound to a vacancy on the Mo site": {"r²SCAN": 2.95, "PBEsol": 2.9, "RPBE": 2.57}}, "at the bound that is rich in Si": {"between the sites": {"r²SCAN": 1.71, "PBEsol": 1.73, "RPBE": 1.55}, "on the Si site": {"r²SCAN": 0.95, "PBEsol": 0.83, "RPBE": 0.9}, "bound to a vacancy on the Mo site": {"r²SCAN": 0.0, "PBEsol": 0.0, "RPBE": 0.0}}, "halfway between those": {"between the sites": {"r²SCAN": 2.23, "PBEsol": 2.3, "RPBE": 1.94}, "on the Si site": {"r²SCAN": 0.0, "PBEsol": 0.0, "RPBE": 0.0}, "bound to a vacancy on the Mo site": {"r²SCAN": 1.0, "PBEsol": 1.04, "RPBE": 0.83}}}, "series": ["The resistivity of B between the sites in conductors for wiring", "The resistivity of foreign atoms between the sites of Mo3Si", "The resistivity of B in place of an atom in conductors for wiring", "The resistivity of foreign atoms on the Si site of Mo3Si", "The resistivity of foreign atoms on the Mo site of Mo3Si"], "structures, in r²SCAN": {"crystal": {"primitive vectors, Å": [[4.8844, 0.0, 0.0], [0.0, 4.8844, 0.0], [0.0, 0.0, 4.8844]], "atoms, Å": ["Si 0 0 0", "Si 2.4422 2.4422 2.4422", "Mo 2.4422 0 3.6633", "Mo 2.4422 0 1.2211", "Mo 0 1.2211 2.4422", "Mo 0 3.6633 2.4422", "Mo 1.2211 2.4422 0", "Mo 3.6633 2.4422 0"], "supercell, in primitive vectors": [[3, 0, 0], [0, 3, 0], [0, 0, 3]]}, "B between the sites": {"place in the crystal, Å": [0.0, -0.692, 1.021], "nearest atoms, from there": ["B 0 0 0", "Si 0 1.063 -1.48", "Mo 0 -0.721 1.802", "Mo 0 1.865 1.406", "Mo 1.221 -1.738 -0.969", "Mo -1.221 -1.738 -0.969", "Mo 2.326 0.681 0.174", "Mo -2.326 0.681 0.174", "Si 2.459 -1.781 1.477", "Si -2.459 -1.781 1.477", "Mo 0 -3.083 1.496", "Mo 2.478 0.718 -2.28", "Mo -2.478 0.718 -2.28", "Mo 0 -0.518 -3.531", "Mo 1.243 3.232 -1.066", "Mo -1.243 3.232 -1.066", "Mo 2.44 0.679 2.652", "Mo -2.44 0.679 2.652", "Si 0 0.723 3.935", "Mo 0 1.996 -3.657", "Mo 3.661 -1.742 -1.012", "Mo -3.661 -1.742 -1.012", "Si 2.429 3.121 1.404", "Si -2.429 3.121 1.404", "Si 0 -4.189 -1.002"]}, "B on the Si site": {"place in the crystal, Å": [0.0, 0.0, 0.0], "nearest atoms, from there": ["B 0 0 0", "Mo 2.398 0 1.212", "Mo 0 1.212 2.398", "Mo 1.212 2.398 0", "Mo 2.398 0 -1.212", "Mo 0 1.212 -2.398", "Mo 0 -1.212 2.398", "Mo 1.212 -2.398 0", "Mo 0 -1.212 -2.398", "Mo -2.398 0 1.212", "Mo -1.212 2.398 0", "Mo -2.398 0 -1.212", "Mo -1.212 -2.398 0", "Si 2.44 2.44 2.44", "Si 2.44 2.44 -2.44", "Si 2.44 -2.44 2.44", "Si 2.44 -2.44 -2.44", "Si -2.44 2.44 2.44", "Si -2.44 2.44 -2.44", "Si -2.44 -2.44 2.44", "Si -2.44 -2.44 -2.44"]}, "B bound to a vacancy on the Mo site": {"place in the crystal, Å": [2.442, 0.0, 3.663], "nearest atoms, from there": ["B 0.616 0.616 0", "Mo -0.008 -0.011 -2.169", "Mo -0.011 -0.008 2.169", "Si -2.429 -0.026 1.18", "Si -0.026 -2.429 -1.18", "Si -0.006 2.429 -1.213", "Si 2.429 -0.006 1.213", "Mo -1.221 2.416 1.197", "Mo 2.416 -1.221 -1.197", "Mo -2.469 -1.226 -1.23", "Mo -1.226 -2.469 1.23", "Mo -2.481 1.212 -1.234", "Mo 1.249 2.476 1.204", "Mo 1.212 -2.481 1.234", "Mo 2.476 1.249 -1.204", "Si 0.007 2.402 3.63", "Si 2.402 0.007 -3.63", "Si -2.418 -0.003 -3.651", "Si -0.003 -2.418 3.651", "Mo -2.432 1.215 3.635", "Mo 1.215 -2.432 -3.635", "Mo -1.224 2.435 -3.645", "Mo 2.435 -1.224 3.645", "Mo 1.223 2.442 -3.644", "Mo -1.229 -2.438 -3.645", "Mo -2.438 -1.229 3.645", "Mo 2.442 1.223 3.644"]}}, "run_times": ["r²SCAN relaxation of the perfect crystal in our DFT code (8 atoms): 7 s on 8 vCPUs (AMD EPYC).", "r²SCAN relaxations from several starts, without symmetry, in our DFT code, 4 runs (64 to 65 atoms): 406 to 2,723 s each on 16 vCPUs (AMD EPYC, Intel Xeon, Intel Xeon 6975P-C).", "r²SCAN relaxation in our DFT code, in which at least one calculation stopped for want of memory, 5 runs: 259 to 1,943 s each on 16 vCPUs (AMD EPYC, Intel Xeon, Intel Xeon 6975P-C).", "r²SCAN relaxation in our DFT code, 5 runs (216 to 217 atoms): 27 to 37 s each on one H100.", "r²SCAN search for lower electronic states in our DFT code, 3 runs (64 to 65 atoms): 397 to 923 s each on 16 vCPUs (AMD EPYC, AMD EPYC 9755, Intel Xeon Platinum 8488C).", "PBEsol stresses of the perfect crystal, for its volume, in our DFT code (8 atoms): 12 s on 8 vCPUs (AMD EPYC).", "PBEsol search for lower electronic states in our DFT code, 3 runs (64 to 65 atoms): 212 to 275 s each on 16 vCPUs (AMD EPYC, Intel Xeon, Intel Xeon Platinum 8488C).", "RPBE stresses of the perfect crystal, for its volume, in our DFT code (8 atoms): 12 s on 8 vCPUs (AMD EPYC).", "RPBE search for lower electronic states in our DFT code, 3 runs (64 to 65 atoms): 79 to 360 s each on 16 vCPUs (AMD EPYC 9R45, Intel Xeon 6975P-C).", "r²SCAN residual resistivity in our DFT code, in which at least one calculation stopped for want of memory: 660 s on 16 vCPUs (Intel Xeon).", "r²SCAN residual resistivity in our DFT code (217 atoms): 39 s on one H100.", "PBEsol residual resistivity in our DFT code, in which at least one calculation stopped for want of memory: 415 s on 16 vCPUs (AMD EPYC).", "PBEsol residual resistivity in our DFT code (217 atoms): 31 s on one H100.", "RPBE residual resistivity in our DFT code, in which at least one calculation stopped for want of memory: 876 s on 16 vCPUs (Intel Xeon Platinum 8488C).", "RPBE residual resistivity in our DFT code (217 atoms): 29 s on one H100.", "LAK stresses of the perfect crystal, for its volume, in our DFT code (8 atoms): 23 s on 8 vCPUs (AMD EPYC).", "LAK residual resistivity in our DFT code, in which at least one calculation stopped for want of memory, 2 runs: 389 to 607 s each on 16 vCPUs (Intel Xeon 6975P-C).", "LAK residual resistivity in our DFT code, 2 runs (216 to 217 atoms): 33 to 34 s each on one H100.", "r²SCAN residual resistivity in our DFT code, 7 runs (64 to 216 atoms): 45 to 1,314 s each on 16 vCPUs (AMD EPYC, AMD EPYC 9R45, Intel Xeon, Intel Xeon 6975P-C).", "r²SCAN single point on the perfect supercell in our DFT code, 2 runs (64 to 216 atoms): 10 to 45 s each on 16 vCPUs (AMD EPYC).", "PBEsol single point on the perfect supercell in our DFT code (216 atoms): 26 s on 16 vCPUs (AMD EPYC).", "RPBE single point on the perfect supercell in our DFT code (216 atoms): 36 s on 16 vCPUs (AMD EPYC).", "r²SCAN stresses of the perfect crystal, for its volume, in our DFT code (8 atoms): 22 s on 8 vCPUs (AMD EPYC).", "r²SCAN relaxation in our DFT code (216 atoms): 236 s on 16 vCPUs (AMD EPYC 9755).", "PBEsol residual resistivity in our DFT code, 2 runs (216 atoms): 259 to 943 s each on 16 vCPUs (AMD EPYC, Intel Xeon 6975P-C).", "RPBE residual resistivity in our DFT code, 2 runs (216 atoms): 546 to 787 s each on 16 vCPUs (AMD EPYC, Intel Xeon Platinum 8259CL).", "LAK residual resistivity in our DFT code (216 atoms): 609 s on 16 vCPUs (Intel Xeon Platinum 8488C)."]}